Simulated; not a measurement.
{"formula": "Ba2LaWO6", "space_group": "P2_1/c", "property": "refractive index and optical absorption", "method": {"name": "r²SCAN+U by independent particles, moved to HSE06's gap, without excitons, local fields, phonons or spin–orbit coupling", "program": "dft", "known_error": "We have no test on magnets, and in our tests on 54 other crystals with direct gaps over 1.2 eV, it missed the refractive index measured below the gap by 3% on average."}, "notes": ["In a magnet one shift for all transitions is crude, and those within an ion's own shell, which colour many such crystals, are missing. If p, d or f levels of W form a band edge, spin–orbit coupling mixes them, which can brighten a weak or forbidden transition, though not one that parity forbids. r²SCAN+U misplaces the f levels of La, so the transitions from or to them are unreliable.", "Spin–orbit coupling, which is left out, may change the gap and this spectrum.", "The onsets share the error of HSE06's gap. In our one test on a magnet of a 4d or 5d metal HSE06's gap was about 2 eV wider than the measured one, and in 44 magnetic insulators of 3d metals it missed by 0.7 eV on average.", "Coordinates of k are in the reciprocal axes of the conventional cell.", "The remaining notes are on the crystal's structure and ground state.", "The gap in r²SCAN+U may be too narrow, but a U on Mo or W can also open a gap in a crystal that is really a metal.", "The magnetic orders were compared without spin–orbit coupling, which is strong on W, and can change which is lowest.", "r²SCAN+U can choose the wrong magnetic order, or give one to a crystal that really has none.", "A U can give moments to a compound with one d electron that really has none, as it does the metal SrVO₃, and VO₂, whose ions really pair.", "With a U, an order of the d orbitals can distort a crystal far more than it really does."], "caution": "Some of these results are doubtful; see the notes after them.", "structure": {"cell": {"a": 6.122, "b": 6.054, "c": 10.57, "beta": 124.91}, "sites": [["Ba", "4e", 0.2543, 0.0171, 0.7532], ["La", "2a", 0, 0, 0], ["W", "2d", 0.5, 0, 0.5], ["O", "4e", 0.2126, 0.006, 0.2708], ["O", "4e", 0.282, 0.6951, 0.0282], ["O", "4e", 0.3292, 0.2393, 0.0305]], "relaxed_in": "r²SCAN+U (U = 3 eV on W)", "starting_structure": "a calculated one from the Materials Project"}, "values": {"refractive_index_at_long_wavelengths": 2.23, "electronic_permittivity": 4.95, "refractive_index_at_589_nm": 2.06, "refractive_index_at_589_nm_by_polarisation": {"perpendicular to the ab plane": 1.95, "along b": 2.09, "along a": 2.12}, "birefringence_at_long_wavelengths": 0.053, "birefringence_at_589_nm": 0.17, "abbe_number": null, "onset_of_direct_absorption_at_1_per_μm_eV": 1.56, "onset_above_band_gap_eV": 0.72, "onset_of_direct_absorption_at_10_per_μm_eV": 1.67, "direct_absorption_at_589_nm_per_μm": 0.07, "efficiency_of_an_ideal_solar_cell_0.5_μm_thick_by_direct_absorption_percent": 7.8}, "ground_state": {"method": "r²SCAN+U", "program": "dft", "energy_above_hull_meV_per_atom": 32, "magnetic_order": "ferromagnetic", "kind_of_order_is_decided_in_this_method": false}, "notes_on_the_results": {"notes": ["Every transition is moved down by 0.14 eV, which makes the least direct gap 0.97 eV, as in HSE06. The band gap in HSE06 is 0.84 eV, and without phonons nothing is absorbed between the two.", "The transition across r²SCAN+U's least direct gap, at a point near k = (0.01, 0, 0.37), is forbidden or nearly so: its Kane energy 2|p|²/m is under 0.01 eV. No transition at that point up to 3.0 eV higher has a mean Kane energy of 1 eV.", "Direct absorption that is under 1 per μm, but can still matter in a thick piece, begins at the least direct gap of 0.97 eV.", "The polarisations' onsets lie close together: their spread, from where one reaches 1 per μm to where all do, is 0.05 eV.", "Up to 8 eV, the mean ε₂, smoothed by 0.1 eV, has peaks of 2.7 at 1.7 eV, 4.5 at 5.1 eV and 5.1 at 6.5 eV.", "Light of 589 nm lies above the direct gap, so the index there is the real part of a complex one, which we haven't tested and which can change fast with the wavelength. The mean index rises by 0.4423 from 656 to 486 nm, for an Abbe number of 2.4, which doesn't count, since the crystal absorbs at or near those wavelengths.", "Sunlight (AM1.5G) offers 52.5 mA/cm² above the band gap of 0.84 eV, of which a film 500 nm thick on a mirror, with no reflection at its front, absorbs 16.2 by direct transitions. With only the radiative loss of a perfect absorber with that gap, a film's efficiency would be 7.8%.", "HSE06 can hold up moments and open a false gap in a compound of a 4d or 5d metal that is really a metal, as many ruthenates and molybdates are.", "The remaining notes are on the crystal's structure and ground state.", "The crystal's relaxation moved far from the starting structure.", "The crystal's relaxation began in space group Pn-3 with 40 atoms in the primitive cell, and didn't keep that symmetry.", "The lowest calculated mixture of competing phases rests on the fitted energy of W, with which that metal's compounds are usually off by 0.1 eV for each of its atoms, and seldom by over 0.3. Alloys and other metal-rich compounds of W are left out in r²SCAN+U, and one of them might lower the mixture.", "The magnetic order is undecided, since the lowest states are too close to rank with confidence.", "The gap depends on the order: in r²SCAN+U and on the same k-points, another state, with opposed spins and no net moment, has a gap that is 0.20 eV wider."]}, "run_times": {"this_property": ["HSE06 single point with band energies, 2 runs (20 atoms, 24 k-points, bands at 5 k-points, spin-polarised): 2.0 to 2.1 min each on 16 vCPUs (Intel Xeon).", "PBEsol+U single point, 2 runs (20 atoms, 8 k-points, spin-polarised): 13 to 14 s each on 4 vCPUs (Intel Xeon).", "PBEsol+U search for the lowest filling of the orbitals (20 atoms, 8 k-points, spin-polarised, light settings): 3.2 min on 4 vCPUs (Intel Xeon).", "r²SCAN+U single point with independent-particle optics (20 atoms, 108 k-points, 202 bands, k·p interpolation between the k-points, spin-polarised): 3.0 min on 16 vCPUs (Intel Xeon).", "r²SCAN+U single point with independent-particle optics (20 atoms, 108 k-points, 1 k-point for the optics, 81 empty bands, spin-polarised): 98 s on 16 vCPUs (Intel Xeon).", "Together these used 2.6 vCPU-hours."]}}